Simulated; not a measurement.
{"formula": "GeAs4Se7", "space_group": "P-3m1", "property": "vacancy", "of": {"defect": "As vacancy", "charge": 0}, "method": {"name": "r²SCAN+rVV10 supercell, relaxed in a fixed cell", "program": "dft", "known_error": "In 25 pure metals the vacancy's energy was 0.3 eV from the measured one on average and up to 1.1 eV off, and five vacancies other than O's in compounds with a gap were 0.2 to 1.1 eV too low; no alloy or metallic compound was checked, and of magnetic compounds only two oxides, whose O vacancies were 0.3 and 0.9 eV too high."}, "notes": ["Only the neutral defect was calculated, though in a crystal with a gap a charged one may cost less.", "An element's sites are numbered in the order in which the structure lists them."], "caution": "The crystal's structure or ground state is in some doubt; see the notes after the results.", "structure": {"cell": {"a": 3.799, "c": 21.958}, "sites": [["Ge", "1a", 0, 0, 0], ["As", "2d", "1/3", "2/3", 0.1562], ["As", "2d", "1/3", "2/3", 0.4207], ["Se", "1b", 0, 0, 0.5], ["Se", "2c", 0, 0, 0.2211], ["Se", "2d", "1/3", "2/3", 0.6451], ["Se", "2d", "1/3", "2/3", 0.9245]], "relaxed_in": "r²SCAN+rVV10", "starting_structure": "a calculated one from the Alexandria database"}, "values": {"formation_energy_with_its_atom_put_in_its_element_eV": null, "element_as": null, "change_of_net_moment_muB": null}, "ground_state": {"method": "r²SCAN+rVV10", "program": "dft", "energy_above_hull_meV_per_atom": 59, "magnetic_order": "none"}, "notes_on_the_results": {"notes": ["Its energy isn't settled. The crystal itself has a lower form, into which the defect lets it relax. With the atom put back, the supercell of 84 atoms relaxes to 2 meV per atom under the crystal, or 0.20 eV in all. There As has moved furthest, by 0.32 Å, and to within 0.1 Å the space group is P1. In a supercell of 84 atoms that repeats every 10.1 Å, the calculation gave 0.25 eV for the vacancy on As1, against grey As (space group R-3m). The vacancy is set against the supercell relaxed without it, which lies 0.20 eV under the undistorted crystal. A lone vacancy's energy in this crystal may be very different, so nothing here counts as a value. A learned potential (PET-OMat) gave DFT its first guess. Ten further starting structures for DFT had a new bond between two of the vacancy's anions, or one anion moved into the empty site. Those gave no clearly lower form.", "The remaining notes are on the crystal's structure and ground state.", "At its size, the gap in r²SCAN+rVV10 is typically 20 to 40% too narrow, by our tests, and can be under half the real one."]}, "run_times": {"this_property": ["The learned potential PET-OMat, relaxations of a supercell with a vacancy (83 atoms, 2 defect positions): 51 s on 16 vCPUs (AMD EPYC).", "r²SCAN+rVV10 relaxation in a fixed cell, 18 runs (9 k-points): from 3.7 min (83 atoms, 14 steps) to 15 min (83 atoms, spin-polarised, 15 steps) on 16 vCPUs, summing to 2.3 h.", "r²SCAN+rVV10 single point, 36 runs: from 88 s (83 atoms, 9 k-points) to 5.1 min (83 atoms, 24 k-points) on 16 vCPUs, summing to 2.0 h.", "r²SCAN+rVV10 single point, 2 runs (12 atoms): 22 s (63 k-points) and 45 s (168 k-points) on 4 vCPUs (Intel Xeon).", "Together these used 70 vCPU-hours.", "Its runs, timed or not, include those on the perfect crystal, but not any shared ones behind its element's energy."]}}